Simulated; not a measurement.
{"formula": "Y2MnCoSi2C", "space_group": "Cm", "property": "relaxed structure and formation energy", "method": {"name": "r²SCAN", "program": "dft", "known_error": "On magnetic metals in our tests, it missed measured formation enthalpies by 0.08 eV per atom and volumes by 2% on average. Its competing phases and elements may have used any of our builds. Put on one zero, their energies agreed within 0.13 meV per atom in nine of ten, but about one magnetic run in fifty ended in another state."}, "notes": ["A learned potential took the relaxation's first steps, and DFT finished it. No distortion of lower symmetry was looked for, except any that an order of spins or orbitals brings, so the crystal may be unstable against one.", "The hull is built from a list of measured and predicted phases of these elements, in the same method. Most of those were relaxed by a learned potential and then loosely by DFT, which in a few left the potential's cell as it was.", "In our tests the cohesive energies of 22 transition metals missed by 0.4 eV per atom on average, and a compound carries its elements' errors in proportion.", "The states at the Fermi level are averaged over about 0.1 eV.", "A label such as Y1 counts that element's sites, in the structure's order.", "Our list of phases has no other structure of this formula, so none was compared.", "r²SCAN puts the magnetic metals Cr, Fe and Co too low in energy beside many of their compounds, so one that has been made can seem unstable, most of all where that element is among its competing phases. In our tests, the formation energies of CoSb, Co₂P, Zr₂Co, HfCo₂, FeGe, FeSi and Cr₃Si lay about 0.1 to 0.2 eV per atom above measured ones, but those of Pt's alloys with Cr or Fe (CrPt₃, FePt, FePt₃ and Fe₃Pt) lay about as far below.", "r²SCAN can give a metal moments that are too large, or that the real one lacks, and can choose the wrong order."], "values": {"formation_energy_eV_per_atom": -0.663, "energy_above_hull_meV_per_atom": 5, "cohesive_energy_eV_per_atom": 5.4, "band_gap_eV": 0.0, "states_at_fermi_level_per_eV_per_atom": 0.42, "unenhanced_sommerfeld_coefficient_mJ_per_K2_per_mol_of_atoms": 1.0, "density_g_per_cm3": 5.44, "volume_Å3_per_atom": 15.68, "magnetic_order": "antiferromagnetic", "kind_of_order_is_decided_in_this_method": true, "net_moment_μB_per_formula_unit": 0.0, "dimensions_of_bonding": 3, "is_polar": true, "nearest_neighbours_Å": {"Co–C": 1.8, "Mn–C": 1.81, "Co–Si": 2.31, "Y–C": 2.56}, "neighbours": {"Y1 and Y2": "2 C at 2.56 to 2.57 Å (99° apart), 5 Si at 2.98 to 3.06 Å, 3 Co at 3.06 to 3.25 Å, 3 Mn at 3.05 to 3.25 Å and 3 Y at 3.33 to 3.65 Å [more Si from 3.60 Å]", "Mn": "1 C at 1.81 Å, 3 Si (2 at 2.37 and 1 at 2.38 Å), 2 Co at 2.85 Å and 6 Y at 3.05 to 3.25 Å", "Co": "1 C at 1.80 Å, 3 Si (2 at 2.31 and 1 at 2.36 Å), 2 Mn at 2.85 Å and 6 Y at 3.06 to 3.25 Å", "Si1": "2 Co at 2.31 Å, 1 Mn at 2.38 Å, 1 Si at 2.59 Å and 5 Y (1 at 2.98, 2 at 3.02 and 2 at 3.05 Å) [1 more Y at 3.60 Å]", "Si2": "1 Co at 2.36 Å, 2 Mn at 2.37 Å, 1 Si at 2.59 Å and 5 Y (2 at 2.99, 2 at 3.01 and 1 at 3.06 Å)", "C": "1 Co at 1.80 Å, 1 Mn at 1.81 Å (Co–C–Mn 180°) and 4 Y (2 at 2.56 and 2 at 2.57 Å) [CCoMnY₄ octahedron, angles 81 to 99°]"}, "shortest_distances_of_other_pairs_Å": {"Mn–Mn": 3.89, "Co–Co": 3.89}, "lowest_mixture_of_other_formulas": [{"formula": "Y2Mn2Si2C", "space_group": "C2/m", "share_of_atoms": 0.361, "formation_energy_eV_per_atom": -0.654, "structure_is_from": "OQMD"}, {"formula": "YCo2Si2", "space_group": "I4/mmm", "share_of_atoms": 0.357, "formation_energy_eV_per_atom": -0.76, "structure_is_from": "the Materials Project"}, {"formula": "Y12Mn5C15", "space_group": "P-62m", "share_of_atoms": 0.127, "formation_energy_eV_per_atom": -0.444, "structure_is_from": "the Materials Project"}, {"formula": "Y2MnSi2", "space_group": "C2/m", "share_of_atoms": 0.099, "formation_energy_eV_per_atom": -0.781, "structure_is_from": "Alexandria"}, {"formula": "Y3C4", "space_group": "P4/mnc", "share_of_atoms": 0.056, "formation_energy_eV_per_atom": -0.475, "structure_is_from": "the Materials Project"}], "energy_above_that_mixture_meV_per_atom": 5}, "structure": {"cell": {"a": 10.651, "b": 3.894, "c": 6.822, "beta": 129.11}, "sites": [["Y", "2a", 0, 0, 0], ["Y", "2a", 0.1281, 0, 0.5897], ["Mn", "2a", 0.3651, 0, 0.2028], ["Co", "2a", 0.7659, 0, 0.3865], ["Si", "2a", 0.4076, 0, 0.5892], ["Si", "2a", 0.7091, 0, -0.0087], ["C", "2a", 0.5658, 0, 0.2949]], "relaxed_in": "r²SCAN", "before_relaxation": {"source": "a calculated one from the Open Quantum Materials Database", "space_group": "Cm", "cell": {"a": 10.613, "b": 3.94, "c": 6.776, "beta": 129.57}, "sites": [["Y", "2a", 0, 0, 0], ["Y", "2a", 0.1202, 0, 0.5873], ["Mn", "2a", 0.3596, 0, 0.2006], ["Co", "2a", 0.7628, 0, 0.3908], ["Si", "2a", 0.3996, 0, 0.5821], ["Si", "2a", 0.719, 0, 0.0085], ["C", "2a", 0.5567, 0, 0.2899]]}}, "notes_on_the_results": {"notes": ["The formation energy is relative to hcp Y (ferromagnetic in r²SCAN, unlike the real metal; the moments lower that metal by about 40 meV per Y atom), antiferromagnetic δ-Mn (lower in r²SCAN than its usual form), ferromagnetic fcc Co (lower in r²SCAN than its usual form), diamond Si and graphite."]}, "run_times": {"relaxation_and_ground_state": ["The learned potential PET-OMat, first guess at the structure, which DFT may not use (7 atoms): 11 s on 4 vCPUs (AMD EPYC).", "r²SCAN single point, 4 runs (7 atoms, spin-polarised): from 32 s (96 k-points) to 1.9 min (300 k-points, light settings) on 4 vCPUs (AMD EPYC), summing to 6.0 min.", "r²SCAN relaxation, 4 runs: from 14 s (7 atoms, 360 k-points, 7 steps) to 38 s (7 atoms, 360 k-points, spin-polarised, 10 steps) on 16 vCPUs (AMD EPYC), summing to 1.8 min.", "r²SCAN single point, 6 runs (7 atoms, light settings): from 12 s (288 k-points) to 27 s (360 k-points, spin-polarised) on 4 vCPUs (AMD EPYC), summing to 2.1 min.", "r²SCAN single point, 17 runs (spin-polarised): from 18 s (14 atoms, 144 k-points, light settings) to 49 s (14 atoms, 480 k-points) on 16 vCPUs (AMD EPYC), summing to 7.1 min.", "r²SCAN single point with band energies (14 atoms, 480 k-points, bands at 264 k-points, spin-polarised): 69 s on 16 vCPUs (AMD EPYC).", "Together these used 3.2 vCPU-hours."]}}